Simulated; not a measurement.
{"formula": "HgZnSe2", "space_group": "Pmn2_1", "property": "spin–orbit splittings at the band edges", "method": {"name": "r²SCAN with spin–orbit coupling", "program": "dft", "known_error": "In our tests on 11 semiconductors with no atom heavier than tellurium, r²SCAN's split-off energies were typically 5% under the measured ones (in Carrier and Wei, arXiv:cond-mat/0403409), while its gaps are usually too narrow, and its spin splittings have had only one test against measurement (Sakano et al., arXiv:1205.3005)."}, "notes": ["The bands, and so the gap, were made self-consistent with spin–orbit coupling, with no atom moved."], "caution": "Some of these results are doubtful; see the notes after them.", "values": {"r²SCAN_gap_without_the_coupling_eV": 0.38, "r²SCAN_gap_with_the_coupling_eV": 0.31, "valence_top_at": "Γ", "conduction_bottom_at": "Γ", "valence_split_off_energy_eV": 0.29, "valence_spin_splitting_meV": 0, "valence_spin_splitting_coefficient_α_eV_Å": 0.36, "conduction_spin_splitting_meV": 0, "conduction_spin_splitting_coefficient_α_eV_Å": 0.32}, "structure": {"cell": {"a": 4.133, "b": 8.349, "c": 5.893}, "sites": [["Hg", "2a", 0, 0.1431, 0], ["Zn", "2a", 0, 0.6184, 0.0017], ["Se", "2a", 0, 0.3952, 0.7301], ["Se", "2a", 0, 0.864, 0.7813]], "relaxed_in": "r²SCAN+rVV10", "starting_structure": "a calculated one from the Alexandria database"}, "ground_state": {"method": "r²SCAN+rVV10", "program": "dft", "energy_above_hull_meV_per_atom": 24, "magnetic_order": "none"}, "notes_on_the_results": {"notes": ["r²SCAN's gap with the coupling, 0.31 eV, is well under HSE06's with spin–orbit coupling, 0.78, which can make the spin splittings many times too large.", "Without the coupling, the valence edge at Γ has three levels within 191 meV. With it, the second pair of levels there lies 119 meV lower than the first, and the third 380 meV lower. That fits one threefold level which the crystal field has split, with a split-off energy of 292 meV, though the levels' orbitals weren't examined.", "Without the coupling, the conduction edge isn't a threefold level that lies clear of the other bands, so it gets no split-off energy.", "Spins at the valence edge: the band's two branches lie within 1 meV of each other. Near Γ they part by 2αk, with a linear coefficient α of 0.36 eV Å along [1 0 0], 0.09 along [0 1 0], and next to nothing at right angles to both. The spins keep mostly to one axis, along [0 1 0]. Their component along it makes up 95% of their squared length, with each direction of k weighted by its splitting squared. Rashba's pattern makes up 71% of the spins' squared length, with the same weights.", "Spins at the conduction edge: the band's two branches lie within 1 meV of each other. Near Γ they part by 2αk, with a linear coefficient α of 0.32 eV Å along [1 0 0] and next to nothing across it. The spins keep mostly to one axis, along [0 1 0]. Their component along it makes up 100% of their squared length, with each direction of k weighted by its splitting squared. Rashba's pattern makes up 52% of the spins' squared length, with the same weights.", "The remaining notes are on the crystal's structure and ground state.", "Another structure of this formula, one from Alexandria in space group I-42d, lies 7 meV per atom below the crystal.", "In r²SCAN+rVV10, a gap as narrow as this crystal's is often half the real one, or less."]}, "run_times": {"this_property": ["r²SCAN single point, 2 runs (8 atoms): 9 s (48 k-points) and 20 s (210 k-points) on 4 vCPUs (AMD EPYC).", "r²SCAN single point with band energies (8 atoms, 108 k-points, bands at 138 k-points): 14 s on 16 vCPUs (AMD EPYC).", "r²SCAN single point with band energies, 2 runs (8 atoms, 108 k-points, bands at 4 k-points): 14 to 16 s each on 4 vCPUs (AMD EPYC).", "r²SCAN+SOC single point with band energies (8 atoms, 80 k-points, with a search for the band edges over many further k-points): 38 s on 16 vCPUs (AMD EPYC).", "Together these used 18 vCPU-minutes."]}}